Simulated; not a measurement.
{"formula": "Ba2Ag3Au4In", "space_group": "P-4m2", "property": "Mössbauer parameters", "of": {"nucleus": "197Au"}, "method": {"name": "r²SCAN", "program": "dft", "known_error": "Those of linear gold(I) were 11 to 38% too small, and those of square-planar gold(III) up to 1.9 mm/s off, most of all where the measured one is near zero."}, "notes": ["Spin–orbit coupling is left out, which can move the gradients at and beside Au and In. In our tests it moved some heavy elements' by next to nothing, and Bi's in Bi₂Se₃ by over half.", "The line was fitted to shifts from −1.47 to +2.45 mm/s, so one outside that range may be further off."], "structure": {"cell": {"a": 4.781, "c": 11.05}, "sites": [["Ba", "2g", 0, 0.5, 0.2654], ["Ag", "1a", 0, 0, 0], ["Ag", "2g", 0, 0.5, 0.6258], ["Au", "1c", 0.5, 0.5, 0.5], ["Au", "1d", 0, 0, 0.5], ["Au", "2g", 0, 0.5, 0.8703], ["In", "1b", 0.5, 0.5, 0]], "relaxed_in": "r²SCAN", "starting_structure": "a calculated one from the Alexandria database"}, "values": {"sites": {"Au1": {"isomer_shift_mm_per_s": null, "quadrupole_splitting_mm_per_s": 1.41, "Vzz_1e21_V_per_m2": 13.3, "asymmetry": 0, "Vzz_axis": "along c"}, "Au2": {"isomer_shift_mm_per_s": null, "quadrupole_splitting_mm_per_s": 1.62, "Vzz_1e21_V_per_m2": 15.3, "asymmetry": 0, "Vzz_axis": "along c"}, "Au3": {"isomer_shift_mm_per_s": null, "quadrupole_splitting_mm_per_s": 1.05, "Vzz_1e21_V_per_m2": 8.96, "asymmetry": 0.79, "Vzz_axis": "at right angles to c"}}}, "ground_state": {"method": "r²SCAN", "program": "dft", "energy_above_hull_meV_per_atom": 82, "magnetic_order": "none"}, "notes_on_the_results": {"notes": ["The parameters are for atoms at rest. Velocities are for the γ ray of 77.3 keV. The splitting has the sign of eQVzz, for the ground level's tabulated quadrupole moment Q of +547 mb (Stone, IAEA, INDC(NDS)-0833, 2021). A site's number counts its element's sites in the structure's order.", "At Au1 the isomer shift comes out as +4.50 mm/s.", "At Au2 the isomer shift comes out as +4.53 mm/s.", "At Au3 the isomer shift comes out as +4.28 mm/s.", "By Löwdin's projections in the DFT code, Au1's d orbitals hold 9.79 electrons, and dxy + dx²−y² − (dxz + dyz)/2 − dz² is +0.01, with z along the axis of Vzz; Au2's d orbitals hold 9.79 electrons, and dxy + dx²−y² − (dxz + dyz)/2 − dz² is +0.01, with z along the axis of Vzz; Au3's d orbitals hold 9.72 electrons, and dxy + dx²−y² − (dxz + dyz)/2 − dz² is −0.03, with z along the axis of Vzz. These counts move charge from anions to cations, so they compare only between sites with like neighbours, and to about 0.03 electron. A positive imbalance makes Vzz more positive, but uneven p orbitals, which aren't counted, often outweigh it.", "The isomer shift is against a source in Pt, from the density at the nucleus by a straight line that is fitted to the measured shifts of 12 sites. It misses those by nearly a fifth of their range, so the shift isn't given as a value."]}, "run_times": {"this_property": ["r²SCAN single point with electric field gradients (10 atoms, 1,568 k-points): 1.7 min on 4 vCPUs (Intel Xeon).", "r²SCAN single point with electric field gradients on a coarser k-mesh as a check (10 atoms, 726 k-points): 99 s on 4 vCPUs (Intel Xeon).", "r²SCAN single point (10 atoms, 384 k-points): 52 s on 4 vCPUs (Intel Xeon).", "Together these used 17 vCPU-minutes."]}}